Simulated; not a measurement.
{"material": "amorphous SiO₂/largely crystalline HfO₂ with an oxide layer of 75% Ti and 25% Ce", "family": "dipole layers between amorphous silica and largely crystalline hafnia", "design": {"dopant": "Ti", "codopant": "Ce", "share": 25}, "added_cations_1e14_per_cm2": {"Ce": 1.81, "Ti": 5.44}, "method": "Learned potentials made this structure. NEP89 quenched the two films, and PET-MAD relaxed them, and then, with every mass set to 25 u, melted the middle of the stack at 5000 K, held it at 3200 K for 4.5 ps, cooled it to 1400 K in 9 ps and then to 100 K, and relaxed it. r²SCAN at 500 eV (PAW, Γ point, dipole correction) then relaxed it for up to 12 steps, towards 0.12 eV/Å. Atoms tagged 0 stayed where the potentials put them, and those tagged 2 moved as one body. The undoped stacks' and crystalline oxides' values were calculated beforehand in the DFT code, with the same PAW files. A threshold shift is the vacuum step of a blank, which is the same stack with a layer of HfO₂, less this stack's.", "check_against_measurements": "This method missed its check: for six elements, differences between mean shifts were 0.32 V off, where 0.25 was allowed and predicting no change gives 0.44. That supports a large change's direction, and not its size. The other quantities are unchecked. No measured shift was compared for Ce. Measured with Ti alone, in other stacks: about +0.25 V for 1 nm of its oxide (Maeng et al., Applied Physics Letters 96, 082905, 2010).", "limits": "There is no silicon channel, gate metal or fixed charge, and the layer was put at the interface by hand. The potentials have no explicit long-range electrostatics. PET-MAD's energies favour large dipoles more than r²SCAN's do, so it probably exaggerates differences between layers. The slab's free faces can set its gap. The melt's height is fixed by an assumed volume for each oxide, which the added thickness mostly repeats.", "note": "This is one small glass. Its step scatters from glass to glass by 0.6 to 1.2 V, depending on the layer, so only the mean of many is a prediction. A state's shares are as the DFT code divides it among the atoms, and another division would give other shares.", "zero_of_the_shifts": "The blank only adds HfO₂ to HfO₂, which should shift nothing, yet its vacuum step lies 0.26 ± 0.05 V from that of the stack with no layer, for an unknown cause. So the zero of these shifts is unsure by about that much, and those from the blank were mostly more negative than the measured ones.", "threshold_shift_of_all_cells_V": {"mean": -0.278, "standard_error": 0.061, "cells": 122, "mean_from_the_stack_with_no_layer": -0.015}, "r2SCAN": {"vacuum_step_hafnia_less_silica_eV": -0.116, "slab_gap_eV": 0.482, "highest_filled_state_shares": {"O": 0.96, "Si": 0.0, "Hf": 0.04, "Ti": 0.0, "Ce": 0.0}, "lowest_empty_state_shares": {"O": 0.04, "Si": 0.0, "Hf": 0.0, "Ti": 0.0, "Ce": 0.95}, "threshold_shift_V": -0.852, "largest_force_left_eV_per_angstrom": 0.117, "dopants": {"Ce": {"effective_coordination_number": 5.36, "oxygen_bond_angstrom": 2.262, "share_of_its_oxygens_on_Si": 0.58, "share_of_its_oxygens_on_Hf": 0.33}, "Ti": {"effective_coordination_number": 4.43, "oxygen_bond_angstrom": 1.868, "share_of_its_oxygens_on_Si": 0.32, "share_of_its_oxygens_on_Hf": 0.64}}, "Si_O_Si_bridges": 41, "oxygens_on_one_Si": 14, "O_O_bonds": 0}, "structure_from_the_learned_potentials": {"cell_angstrom": [10.5, 10.5, 29.0], "elements": "O O O Si O O Si O O Si Si Si O O Si Si O Si O Si O Si Si Si O O Si O Si O O O Si Si O O Si O O Si O O Si O O O O O O O O O O Si O Si Si O O Si O O O O O O O O Si O O O O Hf Hf O O O O O O O O Hf Hf O O Hf O O O Hf O O O O Hf Hf O O O O Hf O Hf O O O Hf O Hf Hf O O O O O Hf Hf Hf O O O Hf Hf O O Hf O Hf O O O Hf O Hf O O O O Hf O Hf O O O O O O O Ti O O O O Ce Ti O O Ti Ti Ce Ti O O O Ti O", "tags": "011011110011110001000010000011011101011110111101000011001110011110001010212112212221211212111111112222111222212212111221122122111222221121122211111111111111111111111111", "positions_angstrom": [[9.99, 1.163, 5.31], [5.356, 2.325, 10.781], [8.528, 7.38, 15.776], [6.334, 0.602, 7.1], [0.022, 8.542, 9.233], [9.362, 7.166, 11.73], [6.962, 2.456, 10.921], [0.335, 8.673, 16.884], [8.33, 4.993, 7.803], [7.31, 4.896, 9.067], [0.036, 1.49, 9.106], [4.222, 8.89, 9.645], [8.87, 2.446, 14.474], [10.485, 2.605, 10.25], [10.016, 8.405, 7.691], [2.273, 7.023, 6.92], [2.165, 5.665, 6.022], [7.938, 7.431, 11.028], [5.89, 4.426, 8.386], [10.462, 2.546, 6.1], [2.137, 4.033, 8.092], [7.879, 7.685, 5.877], [3.627, 5.068, 12.02], [8.198, 4.75, 6.186], [9.816, 9.944, 7.19], [5.176, 10.099, 6.548], [4.969, 8.501, 6.77], [7.59, 0.715, 6.082], [5.36, 4.086, 14.208], [7.431, 6.197, 10.027], [8.616, 7.689, 7.315], [7.451, 2.741, 12.422], [0.384, 3.857, 11.15], [0.39, 9.913, 12.962], [2.608, 6.528, 8.445], [7.638, 3.531, 9.938], [9.007, 10.452, 5.865], [1.517, 3.399, 12.214], [3.474, 4.815, 10.4], [7.913, 10.354, 9.748], [1.004, 9.49, 11.495], [3.49, 7.952, 6.326], [5.236, 7.54, 12.295], [7.922, 8.815, 10.16], [9.311, 0.521, 9.425], [5.374, 0.264, 12.568], [8.546, 9.016, 5.113], [9.645, 4.411, 12.044], [6.987, 0.029, 8.465], [0.841, 7.789, 6.97], [8.214, 6.169, 5.343], [1.482, 3.083, 5.739], [4.58, 7.994, 10.903], [4.628, 0.931, 11.255], [6.249, 7.796, 6.032], [5.566, 3.624, 6.988], [2.312, 5.139, 9.289], [6.846, 7.708, 12.211], [1.289, 0.49, 9.272], [2.477, 4.132, 6.507], [10.492, 2.224, 7.682], [7.378, 0.854, 10.908], [4.656, 10.42, 9.983], [2.625, 8.879, 9.455], [4.937, 5.964, 12.339], [5.664, 2.043, 7.3], [4.088, 3.887, 6.359], [4.992, 8.235, 8.359], [1.203, 9.483, 9.889], [6.736, 4.058, 5.939], [0.92, 5.067, 10.163], [9.41, 3.754, 5.756], [3.577, 0.391, 21.873], [7.425, 0.365, 19.158], [2.165, 5.647, 22.358], [0.632, 1.902, 16.801], [2.146, 5.707, 20.2], [8.786, 2.149, 23.837], [8.788, 9.145, 23.839], [4.635, 5.198, 19.822], [1.05, 0.398, 22.072], [6.301, 3.899, 22.073], [0.728, 9.148, 23.884], [9.199, 5.592, 16.443], [10.082, 0.397, 23.465], [4.55, 8.312, 13.53], [7.351, 5.583, 20.214], [2.166, 9.147, 22.358], [9.611, 5.241, 14.457], [8.787, 5.649, 23.84], [9.402, 0.942, 18.5], [6.333, 3.912, 19.709], [7.312, 2.168, 20.153], [8.892, 0.032, 15.562], [0.624, 5.269, 16.853], [3.03, 9.102, 20.081], [7.595, 7.454, 19.383], [2.609, 4.702, 16.087], [8.829, 7.392, 21.88], [3.536, 9.145, 23.831], [8.83, 0.393, 21.882], [0.727, 2.148, 23.886], [3.809, 7.248, 19.622], [8.552, 3.785, 16.729], [9.088, 1.88, 16.509], [6.302, 0.4, 22.072], [3.576, 3.895, 21.875], [1.048, 3.897, 22.07], [4.829, 7.397, 23.459], [0.027, 3.571, 19.189], [7.417, 9.149, 22.365], [2.164, 2.149, 22.357], [7.57, 9.193, 20.323], [5.975, 2.148, 23.886], [8.027, 9.0, 17.952], [4.64, 2.616, 19.741], [6.118, 3.964, 17.761], [4.829, 0.397, 23.458], [10.082, 3.897, 23.464], [2.56, 1.202, 16.152], [2.208, 2.126, 20.236], [1.051, 7.397, 22.072], [6.302, 7.399, 22.074], [0.688, 1.745, 18.827], [4.829, 3.897, 23.459], [5.976, 5.647, 23.887], [9.299, 10.189, 12.781], [2.066, 8.068, 16.243], [2.535, 4.148, 18.11], [7.416, 2.149, 22.364], [3.534, 2.146, 23.828], [3.536, 5.649, 23.829], [0.729, 5.646, 23.884], [10.081, 7.397, 23.464], [3.154, 9.679, 15.738], [0.645, 5.33, 18.851], [3.578, 7.393, 21.873], [4.148, 1.985, 16.962], [7.16, 1.401, 17.253], [8.826, 3.896, 21.882], [7.416, 5.648, 22.366], [5.976, 9.15, 23.886], [3.704, 0.502, 19.701], [2.307, 0.567, 18.18], [5.468, 0.1, 19.04], [6.165, 10.194, 14.968], [2.076, 6.43, 15.13], [2.314, 5.9, 12.479], [3.126, 1.286, 11.706], [1.091, 0.78, 13.548], [9.07, 8.923, 16.478], [6.821, 4.783, 13.883], [5.668, 7.52, 19.027], [4.172, 3.794, 12.998], [2.805, 7.142, 17.842], [7.62, 0.646, 13.604], [3.357, 3.891, 19.814], [3.607, 1.15, 14.334], [9.332, 6.344, 18.458], [8.484, 3.991, 13.526], [4.596, 10.018, 14.244], [0.409, 6.56, 13.099], [2.377, 2.071, 13.18], [0.69, 8.631, 13.939], [4.508, 4.769, 15.418], [5.911, 2.658, 14.848], [5.827, 2.554, 16.7], [2.186, 3.07, 15.068]]}, "structure_after_r2SCAN": {"cell_angstrom": [10.5, 10.5, 29.0], "elements": "O O O Si O O Si O O Si Si Si O O Si Si O Si O Si O Si Si Si O O Si O Si O O O Si Si O O Si O O Si O O Si O O O O O O O O O O Si O Si Si O O Si O O O O O O O O Si O O O O Hf Hf O O O O O O O O Hf Hf O O Hf O O O Hf O O O O Hf Hf O O O O Hf O Hf O O O Hf O Hf Hf O O O O O Hf Hf Hf O O O Hf Hf O O Hf O Hf O O O Hf O Hf O O O O Hf O Hf O O O O O O O Ti O O O O Ce Ti O O Ti Ti Ce Ti O O O Ti O", "tags": "011011110011110001000010000011011101011110111101000011001110011110001010212112212221211212111111112222111222212212111221122122111222221121122211111111111111111111111111", "positions_angstrom": [[9.99, 1.163, 5.31], [5.301, 2.357, 10.634], [8.413, 7.509, 15.556], [6.334, 0.602, 7.1], [-0.001, 8.536, 9.236], [9.358, 7.206, 11.686], [6.889, 2.478, 10.865], [0.164, 8.81, 16.768], [8.33, 4.993, 7.803], [7.31, 4.896, 9.067], [0.05, 1.484, 9.102], [4.198, 8.925, 9.616], [8.764, 2.493, 14.33], [10.568, 2.585, 10.26], [10.016, 8.405, 7.691], [2.273, 7.023, 6.92], [2.165, 5.665, 6.022], [7.916, 7.449, 11.017], [5.89, 4.426, 8.386], [10.462, 2.546, 6.1], [2.137, 4.033, 8.092], [7.879, 7.685, 5.877], [3.601, 5.161, 11.946], [8.198, 4.75, 6.186], [9.816, 9.944, 7.19], [5.176, 10.099, 6.548], [4.969, 8.501, 6.77], [7.59, 0.715, 6.082], [5.255, 4.206, 14.148], [7.414, 6.199, 10.032], [8.616, 7.689, 7.315], [7.255, 2.809, 12.386], [0.297, 3.915, 11.108], [0.338, 9.984, 12.926], [2.608, 6.528, 8.445], [7.645, 3.51, 9.895], [9.007, 10.452, 5.865], [1.387, 3.622, 12.269], [3.436, 4.808, 10.358], [7.905, 10.377, 9.755], [0.978, 9.529, 11.481], [3.49, 7.952, 6.326], [5.238, 7.603, 12.291], [7.896, 8.835, 10.156], [9.306, 0.543, 9.45], [5.215, 0.334, 12.459], [8.546, 9.016, 5.113], [9.476, 4.422, 11.898], [6.987, 0.029, 8.465], [0.841, 7.789, 6.97], [8.214, 6.169, 5.343], [1.482, 3.083, 5.739], [4.645, 8.115, 10.898], [4.499, 1.021, 11.143], [6.249, 7.796, 6.032], [5.566, 3.624, 6.988], [2.271, 5.149, 9.27], [6.855, 7.734, 12.228], [1.288, 0.459, 9.217], [2.477, 4.132, 6.507], [10.492, 2.224, 7.682], [7.342, 0.883, 10.902], [4.528, 10.497, 9.878], [2.599, 8.823, 9.48], [4.93, 6.026, 12.261], [5.664, 2.043, 7.3], [4.088, 3.887, 6.359], [4.992, 8.235, 8.359], [1.188, 9.475, 9.876], [6.736, 4.058, 5.939], [0.853, 5.102, 10.104], [9.41, 3.754, 5.756], [3.356, 0.541, 21.716], [7.221, 0.522, 19.04], [1.943, 5.798, 22.201], [0.451, 2.038, 16.662], [1.922, 5.865, 20.031], [8.564, 2.3, 23.681], [8.566, 9.295, 23.682], [4.418, 5.35, 19.675], [0.828, 0.549, 21.916], [6.079, 4.05, 21.916], [0.506, 9.299, 23.728], [9.004, 5.708, 16.282], [9.86, 0.548, 23.308], [4.526, 8.366, 13.516], [7.136, 5.735, 20.058], [1.944, 9.298, 22.201], [9.529, 5.309, 14.305], [8.565, 5.8, 23.683], [9.217, 1.068, 18.369], [6.124, 4.067, 19.583], [7.094, 2.316, 19.997], [8.722, 0.142, 15.434], [0.43, 5.402, 16.682], [2.823, 9.243, 19.907], [7.352, 7.6, 19.236], [2.455, 4.825, 15.983], [8.607, 7.543, 21.724], [3.314, 9.296, 23.674], [8.608, 0.544, 21.725], [0.505, 2.299, 23.729], [3.571, 7.388, 19.45], [8.35, 3.889, 16.5], [8.918, 1.989, 16.39], [6.08, 0.551, 21.916], [3.354, 4.045, 21.718], [0.826, 4.048, 21.913], [4.607, 7.548, 23.303], [-0.188, 3.705, 18.998], [7.196, 9.299, 22.209], [1.942, 2.299, 22.201], [7.334, 9.336, 20.163], [5.753, 2.298, 23.729], [7.814, 9.099, 17.796], [4.433, 2.766, 19.604], [5.96, 4.096, 17.633], [4.607, 0.547, 23.301], [9.86, 4.048, 23.307], [2.391, 1.318, 16.047], [2.003, 2.269, 20.083], [0.829, 7.548, 21.915], [6.08, 7.55, 21.918], [0.497, 1.876, 18.689], [4.607, 4.048, 23.302], [5.754, 5.798, 23.73], [9.242, 10.218, 12.738], [1.854, 8.205, 16.028], [2.326, 4.282, 17.968], [7.194, 2.299, 22.208], [3.312, 2.296, 23.672], [3.314, 5.8, 23.673], [0.507, 5.797, 23.728], [9.859, 7.547, 23.307], [2.992, 9.803, 15.604], [0.435, 5.465, 18.68], [3.356, 7.544, 21.716], [3.961, 2.127, 16.848], [7.003, 1.5, 17.126], [8.604, 4.047, 21.725], [7.195, 5.799, 22.21], [5.754, 9.3, 23.729], [3.51, 0.638, 19.562], [2.115, 0.692, 18.034], [5.264, 0.267, 18.871], [6.024, 10.337, 14.875], [1.878, 6.508, 14.949], [2.336, 6.094, 12.324], [3.015, 1.477, 11.582], [1.012, 0.88, 13.469], [8.89, 9.026, 16.36], [6.731, 4.89, 13.847], [5.432, 7.672, 18.878], [4.086, 3.884, 12.925], [2.605, 7.265, 17.623], [7.517, 0.706, 13.502], [3.154, 4.036, 19.684], [3.502, 1.274, 14.229], [9.115, 6.452, 18.258], [8.371, 4.064, 13.441], [4.46, 10.115, 14.159], [0.411, 6.593, 13.041], [2.289, 2.201, 13.106], [0.685, 8.724, 13.926], [4.358, 4.918, 15.306], [5.767, 2.77, 14.775], [5.665, 2.656, 16.618], [2.065, 3.188, 14.966]]}, "run_times": ["melt and quench of 2 cells with the learned potential PET-MAD, 64 runs (168 atoms): 2,931 to 5,860 s each on 4 vCPUs (AMD EPYC).", "r²SCAN relaxation, 128 runs (168 atoms): 215 to 11,271 s each on 16 vCPUs (AMD EPYC, Intel Xeon).", "HSE06 single point, 4 runs (168 atoms): 455 to 694 s each on 16 vCPUs (AMD EPYC)."]}